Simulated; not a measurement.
{"formula": "C9H10N6O9Zn", "space_group": "P-1", "property": "Bader charges", "method": {"name": "r²SCAN+rVV10, with Bader's analysis of the density", "program": "our DFT code", "known_error": "In our tests on over 100 crystals, our DFT code's and VASP's mean charges of an element differed by 0.01 e in the median, and by about 0.3 e at most, in perchlorates, where our DFT code's match a calculation with all the electrons."}, "notes": ["Sites are numbered by element in the order of the structure's list, and are given only where an element's atoms differ by 0.05 e or more.", "A Bader charge is not an oxidation state: in a salt it's usually smaller, and in an alloy it also counts how the atoms share the space.", "Our own script averages the atoms' charges, and gives any maximum of the density on a bond between two like atoms of a non-metal or metalloid to those atoms.", "The remaining notes are on the crystal's structure and ground state.", "In a crystal of molecules, the gap in r²SCAN+rVV10 was typically 35 to 45% narrower than by G₀W₀ in our tests."], "structure": {"cell": {"a": 7.047, "b": 9.845, "c": 10.649, "alpha": 76.17, "beta": 73.95, "gamma": 80.81}, "sites": [["Zn", "2i", 0.2196, 0.1983, 0.2682], ["C", "2i", 0.0906, 0.3079, 0.8717], ["C", "2i", 0.1084, 0.3119, 0.9973], ["C", "2i", 0.1404, 0.1806, 0.8296], ["C", "2i", 0.2056, 0.0621, 0.9137], ["C", "2i", 0.2205, 0.0757, 0.0375], ["C", "2i", 0.2357, 0.5736, 0.4062], ["C", "2i", 0.2876, 0.9619, 0.1355], ["C", "2i", 0.3423, 0.8197, 0.1445], ["C", "2i", 0.4291, 0.634, 0.3322], ["O", "2i", 0.0544, 0.7015, 0.6694], ["O", "2i", 0.077, 0.6351, 0.3875], ["O", "2i", 0.1585, 0.9067, 0.6362], ["O", "2i", 0.2572, 0.4545, 0.4878], ["O", "2i", 0.2883, 0.156, 0.4525], ["O", "2i", 0.3276, 0.3939, 0.2109], ["O", "2i", 0.3686, 0.7215, 0.6085], ["O", "2i", 0.3823, 0.5385, 0.8999], ["O", "2i", 0.4348, 0.7582, 0.8614], ["N", "2i", 0.1725, 0.1991, 0.0779], ["N", "2i", 0.197, 0.7786, 0.6374], ["N", "2i", 0.3026, 0.9928, 0.2498], ["N", "2i", 0.3627, 0.8813, 0.3278], ["N", "2i", 0.3884, 0.7763, 0.2633], ["N", "2i", 0.5083, 0.367, 0.1478], ["H", "2i", 0.0384, 0.4023, 0.809], ["H", "2i", 0.0731, 0.4074, 0.0359], ["H", "2i", 0.1221, 0.418, 0.5343], ["H", "2i", 0.1279, 0.1737, 0.7322], ["H", "2i", 0.2449, 0.9614, 0.8839], ["H", "2i", 0.4216, 0.1815, 0.4427], ["H", "2i", 0.277, 0.0608, 0.5054], ["H", "2i", 0.3518, 0.7499, 0.0783], ["H", "2i", 0.513, 0.5706, 0.26], ["H", "2i", 0.5159, 0.634, 0.4023]], "relaxed_in": "r²SCAN+rVV10", "starting_structure": "a measured one from the Crystallography Open Database"}, "values": {"mean_charges_e": {"Zn": 1.39, "C": 0.45, "O": -0.79, "N": -0.19, "H": 0.29}, "charges_of_unlike_sites_e": {"C1": -0.01, "C2": 0.57, "C3": -0.03, "C4": -0.01, "C5": 0.55, "C6": 1.74, "C7": 0.46, "C8": 0.45, "C9": 0.32, "O1": -0.61, "O2": -1.25, "O3": -0.56, "O4": -1.23, "O5": -1.24, "O6": -0.61, "O7": -0.54, "O8": -0.52, "O9": -0.58, "N1": -1.34, "N2": 0.9, "N3": -0.71, "N4": -0.05, "N5": -0.86, "N6": 0.89, "H1": 0.11, "H2": 0.1, "H3": 0.67, "H4": 0.11, "H5": 0.12, "H6": 0.64, "H7": 0.63, "H8": 0.2, "H9": 0.16, "H10": 0.16}, "mean_basin_volumes_Å3": {"Zn": 9.5, "C": 9.0, "O": 16.1, "N": 9.8, "H": 4.6}}, "ground_state": {"method": "r²SCAN+rVV10", "program": "our DFT code", "energy_above_hull_meV_per_atom": 418, "magnetic_order": "none"}, "notes_on_the_results": {"notes": ["The remaining notes are on the crystal's structure and ground state.", "Its volume ends 6% smaller than in the measured structure from which it began. The calculation leaves out thermal and zero-point expansion."]}, "run_times": {"this_property": ["Our DFT code, r²SCAN+rVV10 single point with Bader charges (70 atoms, 60 k-points): 53 s on 16 vCPUs (Intel Xeon)."]}}